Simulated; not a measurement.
{"formula": "C12H10CdCl2N2O6", "space_group": "P2_1/c", "property": "one free layer's structure and bands, and the energy to peel it off the crystal", "method": {"name": "r²SCAN+rVV10, with HSE06 for the gap that is marked so", "program": "dft", "known_error": "In our tests its exfoliation energies lay within the wide scatter of measurements for three crystals and 35% under the one measurement for a fourth, the gaps of 11 monolayers were on average a fifth narrower than tunnelling spectra give on a substrate (which itself narrows them), and the ionisation energies of three dichalcogenides were within 0.15 eV of the usual values on a substrate, so that with the narrow gaps their affinities came out 0.4 to 0.6 eV too large, while wide-gap BN's ionisation energy was 1.5 eV too small. Those tests were all without HSE06."}, "notes": ["Energies are for each Å² that the layer has in the crystal.", "The layers touch through hydrogen atoms and may be held by hydrogen bonds, which hold none of the crystals in our tests.", "The layer's values leave out spin–orbit coupling.", "The shortest contact between the crystal's layers is H–O.", "The layer was relaxed with about 14 Å of vacuum between its images, keeping its symmetry, and wasn't tested for distortions or unstable vibrations.", "The space group and the ground state are the bulk crystal's, as are the sizes of the errors in the later notes, though their warnings about the method hold for the layer too.", "The remaining notes are on the crystal's structure and ground state.", "The gap in r²SCAN+rVV10 is typically 20 to 30% too narrow, by our tests."], "caution": "Some of these results are doubtful; see the notes after them.", "structure": {"free_layer": {"layer_group_in_its_standard_setting": "p2_1/b11", "cell": {"a": 7.803, "b": 15.674, "gamma": 90.0}, "columns": ["element", "x", "y", "height_Å"], "atoms": [["N", 0.6762, 0.8967, -1.046], ["N", 0.8238, 0.3967, -1.046], ["N", 0.1762, 0.6033, 1.046], ["N", 0.3238, 0.1033, 1.046], ["H", 0.5378, 0.2257, -2.702], ["H", 0.9622, 0.7257, -2.702], ["H", 0.1967, 0.4785, -2.487], ["H", 0.3033, 0.9785, -2.487], ["H", 0.7233, 0.4839, -2.386], ["H", 0.7767, 0.9839, -2.386], ["H", 0.229, 0.9341, -1.202], ["H", 0.271, 0.4341, -1.202], ["H", 0.0978, 0.6978, -0.257], ["H", 0.4022, 0.1978, -0.257], ["H", 0.5978, 0.8022, 0.257], ["H", 0.9022, 0.3022, 0.257], ["H", 0.729, 0.5659, 1.202], ["H", 0.771, 0.0659, 1.202], ["H", 0.2233, 0.0161, 2.386], ["H", 0.2767, 0.5161, 2.386], ["H", 0.6967, 0.0215, 2.487], ["H", 0.8033, 0.5215, 2.487], ["H", 0.0378, 0.2743, 2.702], ["H", 0.4622, 0.7743, 2.702], ["Cd", 0.0, 0.5, 0.0], ["Cd", 0.5, 0.0, 0.0], ["C", 0.6184, 0.3575, -2.684], ["C", 0.8816, 0.8575, -2.684], ["C", 0.6185, 0.2736, -2.245], ["C", 0.8815, 0.7736, -2.245], ["C", 0.7221, 0.4178, -2.07], ["C", 0.7779, 0.9178, -2.07], ["C", 0.723, 0.2526, -1.17], ["C", 0.777, 0.7526, -1.17], ["C", 0.6775, 0.8164, -0.598], ["C", 0.8225, 0.3164, -0.598], ["C", 0.7236, 0.164, -0.574], ["C", 0.7764, 0.664, -0.574], ["C", 0.2236, 0.336, 0.574], ["C", 0.2764, 0.836, 0.574], ["C", 0.1775, 0.6836, 0.598], ["C", 0.3225, 0.1836, 0.598], ["C", 0.223, 0.2474, 1.17], ["C", 0.277, 0.7474, 1.17], ["C", 0.2221, 0.0822, 2.07], ["C", 0.2779, 0.5822, 2.07], ["C", 0.1185, 0.2264, 2.245], ["C", 0.3815, 0.7264, 2.245], ["C", 0.1184, 0.1425, 2.684], ["C", 0.3816, 0.6425, 2.684], ["O", 0.221, 0.4888, -1.559], ["O", 0.279, 0.9888, -1.559], ["O", 0.6297, 0.109, -1.147], ["O", 0.8703, 0.609, -1.147], ["O", 0.1873, 0.8469, -0.451], ["O", 0.3127, 0.3469, -0.451], ["O", 0.6873, 0.6531, 0.451], ["O", 0.8127, 0.1531, 0.451], ["O", 0.1297, 0.391, 1.147], ["O", 0.3703, 0.891, 1.147], ["O", 0.721, 0.0112, 1.559], ["O", 0.779, 0.5112, 1.559], ["Cl", 0.012, 0.8883, -3.999], ["Cl", 0.488, 0.3883, -3.999], ["Cl", 0.512, 0.6117, 3.999], ["Cl", 0.988, 0.1117, 3.999]], "relaxed_in": "r²SCAN+rVV10"}, "bulk_crystal": {"cell": {"a": 5.531, "b": 9.171, "c": 15.046, "beta": 104.8}, "sites": [["N", "4e", 0.1755, 0.1924, 0.1003], ["H", "4e", 0.0585, 0.6374, 0.3179], ["H", "4e", 0.2787, 0.6976, 0.6031], ["H", "4e", 0.4161, -0.0074, 0.771], ["H", "4e", 0.4246, 0.2343, 0.5272], ["H", "4e", 0.5054, 0.6138, 0.5793], ["Cd", "2a", 0, 0, 0], ["C", "4e", 0.0591, 0.1682, 0.8192], ["C", "4e", 0.085, 0.2122, 0.1735], ["C", "4e", 0.1684, 0.178, 0.7377], ["C", "4e", 0.3504, 0.2157, 0.5863], ["C", "4e", 0.3485, 0.0814, 0.7237], ["C", "4e", 0.4372, 0.1011, 0.6462], ["O", "4e", 0.1331, 0.7402, 0.683], ["O", "4e", 0.174, 0.086, 0.8852], ["O", "4e", 0.3356, 0.6506, 0.5524], ["Cl", "4e", 0.338, 0.0138, 0.3758]], "relaxed_in": "r²SCAN+rVV10", "starting_structure": "a measured one from the Crystallography Open Database"}}, "values": {"exfoliation_energy_meV_per_Å2": null, "layer_band_gap_eV": null, "layer_spacing_in_the_crystal_Å": 5.35, "shortest_contact_between_layers_Å": 1.74}, "ground_state": {"method": "r²SCAN+rVV10", "program": "dft", "energy_above_hull_meV_per_atom": 245, "magnetic_order": "none"}, "notes_on_the_results": {"notes": ["The state of the free layer is in doubt, since its cell was still changing at our limit on its steps. So the relaxed layer's figures are unreliable, and none is given as a value. Its structure is given as its runs left it.", "The layer changes its shape when it's freed, with atoms moving by up to 0.9 Å.", "Where the edges lie is less sure than the gap, since other valleys may come close.", "In HSE06, by the DFT code, at the same positions and without spin–orbit coupling, the layer's gap is 4.81 eV, direct or nearly so. The crystal's gap in HSE06 is 4.60 eV."]}, "run_times": {"this_property": ["r²SCAN+rVV10 single point, 8 runs (66 atoms): from 12 s to 31 s (both of those: 30 k-points) on 16 vCPUs (AMD EPYC), summing to 2.4 min.", "r²SCAN+rVV10 relaxation in a fixed cell, 12 runs (66 atoms): from 47 s (6 k-points, cell with vacuum, 7 steps) to 2.6 min (6 k-points, cell with vacuum, 16 steps) on 16 vCPUs (AMD EPYC), summing to 14 min.", "r²SCAN+rVV10 single point with band energies, 2 runs (66 atoms, 6 k-points, cell with vacuum): 50 s (bands at 19 k-points) and 1.7 min (bands at 38 k-points) on 16 vCPUs (AMD EPYC).", "HSE06 single point with band energies, 2 runs (66 atoms): 28 s (8 k-points, bands at 1 k-point) and 2.3 min (4 k-points, bands at 2 k-points, cell with vacuum) on 32 vCPUs (AMD EPYC).", "Together these used 6.6 vCPU-hours."]}}